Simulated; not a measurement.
{"formula": "LaYO2(O2)", "space_group": "Cm", "property": "lattice thermal conductivity", "of": {"temperature_K": 300}, "method": {"name": "the phonons' Boltzmann equation with three-phonon, four-phonon and isotope scattering, and wave-like tunnelling between branches, on forces from r²SCAN", "program": "The DFT code, phono3py 4.13 and FourPhonon 1.3, with our own scripts for the force constants", "known_error": "In our test of r²SCAN near 300 K on 44 crystals that are bonded in three dimensions, it lay typically 13% above single crystals' measured values and 50% above polycrystals', and one in ten was off by a factor of 2."}, "notes": ["La and Y are ordered here on sites with like surroundings, over which a real sample may mix them at random. The conductivity is the ordered model's. Scattering by disorder is left out, so the disordered alloy's may be several times lower, above all where it mixes unlike masses.", "The conductivity is a mean over directions, for the perfect lattice as it is at 0 K, whether or not that survives to this temperature.", "The force constants were fitted to the forces in 244 randomly displaced supercells, with Born charges found by perturbation theory with r²SCAN.", "The strongest bonds set the cubic forces' share, which says little of a loosely held atom.", "The carriers' medians are weighted by the heat that each mode carries, and that of the free path needn't be the product of the other two. These medians follow whichever modes still carry the heat, so more scattering can raise them.", "Branches are counted from the lowest at each wavevector.", "The phonons' mesh has 2,106 wavevectors, and a listed mode's share of the heat is that of all its equivalent wavevectors together. The modes nearest Γ also stand for the longer waves that the mesh misses, so their shares, and those of the lowest frequencies, depend on the mesh.", "Tunnelling between branches is in the conductivity, and is left out of the shares of the heat and of the medians.", "The grains' walls are taken to scatter every phonon. The values by axis within one grain have the bulk crystal's tunnelling.", "Wavevectors q are in the reciprocal axes of the conventional cell.", "The remaining notes are on the crystal's structure and ground state.", "The gap in r²SCAN is typically 20 to 30% too narrow, by our tests."], "values": {"conductivity_W_per_m_K": 8.5, "conductivity_by_axis_W_per_m_K": {"a": 9.2, "b": 9.2, "c": 7.0}, "isotopically_pure_conductivity_W_per_m_K": 8.5, "conductivity_in_100_nm_grains_W_per_m_K": 5.5, "conductivity_by_axis_within_one_100_nm_grain_W_per_m_K": {"a": 6.5, "b": 5.8, "c": 4.2}, "frequency_below_which_heat_is_carried_in_100_nm_grains_cm-1": {"50%": 97, "90%": 206}, "percent_of_heat_by_the_lowest_three_branches_in_100_nm_grains": 71, "lattice_thermal_diffusivity_mm2_per_s": 3.5, "isochoric_heat_capacity_MJ_per_m3_K": 2.39, "heat_carriers": {"median_free_path_nm": 33, "median_speed_km_per_s": 3.1, "median_lifetime_ps": 9.9, "percent_of_heat_capacity_that_carries_half_the_heat": 1.2}, "frequency_below_which_heat_is_carried_cm-1": {"50%": 72, "90%": 168}, "percent_of_heat_by_frequency_cm-1": {"0 to 25": 11, "25 to 50": 21, "50 to 75": 19, "75 to 100": 15, "100 to 125": 10, "125 to 150": 9, "150 to 175": 5, "175 to 200": 2, "200 to 225": 1, "225 to 250": 1, "over 250": 4}, "percent_of_heat_by_branch": {"1": 23, "2": 32, "3": 26, "4": 7, "5": 6, "6": 1, "7 to 18": 6}, "modes_that_carry_the_most_heat": [{"branch": 2, "at": "q = (0, 1/13, 0)", "equivalent_wavevectors": 2, "frequency_cm-1": 23, "speed_km_per_s": 3.6, "lifetime_ps": 270, "percent_of_heat": 4.0}, {"branch": 3, "at": "q = (0, 1/13, 1/9)", "equivalent_wavevectors": 4, "frequency_cm-1": 53, "speed_km_per_s": 6.1, "lifetime_ps": 31, "percent_of_heat": 2.0}, {"branch": 3, "at": "q = (0, 0, 1/9)", "equivalent_wavevectors": 2, "frequency_cm-1": 34, "speed_km_per_s": 6.1, "lifetime_ps": 56, "percent_of_heat": 2.0}, {"branch": 3, "at": "q = (0, 1/13, 0)", "equivalent_wavevectors": 2, "frequency_cm-1": 39, "speed_km_per_s": 6.0, "lifetime_ps": 42, "percent_of_heat": 1.7}, {"branch": 3, "at": "q = (1/9, 1/13, 0)", "equivalent_wavevectors": 4, "frequency_cm-1": 54, "speed_km_per_s": 6.2, "lifetime_ps": 23, "percent_of_heat": 1.6}, {"branch": 2, "at": "q = (1/9, 0, 1/9)", "equivalent_wavevectors": 2, "frequency_cm-1": 32, "speed_km_per_s": 3.5, "lifetime_ps": 160, "percent_of_heat": 1.6}, {"branch": 3, "at": "q = (1/9, 0, 0)", "equivalent_wavevectors": 2, "frequency_cm-1": 33, "speed_km_per_s": 5.6, "lifetime_ps": 50, "percent_of_heat": 1.5}, {"branch": 1, "at": "q = (0, 0, 1/9)", "equivalent_wavevectors": 2, "frequency_cm-1": 20, "speed_km_per_s": 3.4, "lifetime_ps": 120, "percent_of_heat": 1.4}], "heat_capacity_weighted_anharmonic_linewidth_percent_of_frequency": 1.9, "cubic_forces_at_classical_thermal_displacements_percent_of_harmonic": 18, "four_phonon_percent_of_heat_carrying_phonons_scattering": 5, "tunnelling_percent_of_conductivity": 2}, "structure": {"cell": {"a": 6.66, "b": 3.981, "c": 6.462, "beta": 98.01}, "sites": [["La", "2a", 0, 0, 0], ["Y", "2a", 0.398, 0, 0.4614], ["O", "2a", 0.0522, 0, 0.387], ["O", "2a", 0.3546, 0, 0.1062], ["O", "2a", 0.624, 0, 0.7869], ["O", "2a", 0.7826, 0, 0.6462]], "relaxed_in": "r²SCAN", "starting_structure": "a calculated one from the Alexandria database"}, "ground_state": {"method": "r²SCAN", "program": "dft", "energy_above_hull_meV_per_atom": 28, "magnetic_order": "none"}, "notes_on_the_results": {"notes": ["The conductivity would be 5% higher without four-phonon scattering, and unchanged in the relaxation-time approximation.", "Our own correction for the longest sound waves, which phono3py's mesh samples poorly, gives 11% of the conductivity.", "Tunnelling isn't calculated again for the mean values without four-phonon scattering, with one isotope of each element and in grains, but is held at 0.18 W/(m K).", "By the fitted force constants, the lowest optical mode at Γ is 118 cm⁻¹, moving the atoms mostly along a, with 56% of its kinetic energy on Y and 41% on La; and the lowest mode of the waves that double the cell, at q = (0, 0, 1/2), is 66 cm⁻¹, moving the atoms mostly along b, with 60% of its kinetic energy on La, 28% on Y and 13% on O.", "A separate calculation of its harmonic spectrum, by frozen waves, found no imaginary mode at its own wavevectors."]}, "run_times": {"this_property": ["Drawing of randomly displaced supercells: 1 s on 4 vCPUs (Intel Xeon).", "r²SCAN single point, 248 runs: from 5 s (18 atoms, 2×2×2 k-mesh) to 23 s (30 atoms, 15 k-points) on 4 vCPUs (AMD EPYC), summing to 44 min.", "r²SCAN DFPT permittivity and Born charges with their ground state (6 atoms, 108 k-points, further k-points of its own for the field's response): 14 s on 4 vCPUs (Intel Xeon Platinum 8259CL).", "phono3py and FourPhonon, phonon Boltzmann transport with three-phonon scattering and randomly sampled four-phonon processes, after a fit of force constants to given forces (6 atoms, 2,106 three-phonon q-points): 7.2 min on 16 vCPUs (AMD EPYC).", "Together these used 4.8 vCPU-hours."]}}